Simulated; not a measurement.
{"formula": "PdGe2", "space_group": "Pnnm", "property": "plasma frequency and Fermi velocity", "method": {"name": "r²SCAN", "program": "The DFT code and BoltzTraP2 26.3.1", "known_error": "In our tests on 28 metals, its plasma frequencies missed the measured ones by 13% in the median and were mostly too high, most of all in the magnets Fe and FeSn, at 1.7 and 2.6 times the measured."}, "notes": ["BoltzTraP2 interpolated the bands from 324 irreducible k-points. The sums over the Fermi surface are at 300 K, without spin–orbit coupling. The plasma frequency is Drude's, unscreened. All electrons are taken to have one mean free path λ, which isn't calculated. Correlations that make electrons heavier are left out."], "structure": {"cell": {"a": 5.915, "b": 6.146, "c": 2.903}, "sites": [["Pd", "2a", 0, 0, 0], ["Ge", "4g", 0.1705, 0.378, 0]], "relaxed_in": "r²SCAN", "starting_structure": "a calculated one from the Alexandria database"}, "values": {"plasma_frequency_eV": 5.21, "rms_fermi_velocity_1e5_m_per_s": 7.33, "resistivity_times_mean_free_path_1e-16_ohm_m2": 14.1, "lowest_plasma_frequency_eV": 4.57, "highest_plasma_frequency_eV": 6.28, "resistivity_times_mean_free_path_along_best_axis_1e-16_ohm_m2": 10.7, "resistivity_times_mean_free_path_along_worst_axis_1e-16_ohm_m2": 17.3}, "ground_state": {"method": "r²SCAN", "program": "dft", "energy_above_hull_meV_per_atom": 103, "magnetic_order": "none"}, "notes_on_the_results": {"notes": ["The plasma frequency is 6.28 eV along b, 4.59 along a and 4.57 along c, with a root mean square of 5.21. On their own k-mesh, these sums have 0.34 states per eV and atom at the Fermi level.", "The resistivity times λ is 10.7 × 10⁻¹⁶ Ω m² along b, 16.2 along c and 17.3 along a, with a harmonic mean of 14.1."]}, "run_times": {"this_property": ["r²SCAN single point with band energies (6 atoms, 400 k-points, bands at 135 k-points): 16 s on 4 vCPUs (AMD EPYC).", "r²SCAN single point with band energies, 2 runs (6 atoms, 400 k-points): 8 s (bands at 324 k-points) and 9 s (bands at 320 k-points) on 16 vCPUs (AMD EPYC).", "BoltzTraP2, band interpolation and Boltzmann transport, 2 runs (6 atoms, 4 bands): 9 s (324 irreducible k-points) and 10 s (135 irreducible k-points) on 4 vCPUs.", "Together these used 6.9 vCPU-minutes."]}}